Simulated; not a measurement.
{"formula": "V3WSe8", "space_group": "Cm", "property": "lattice thermal conductivity", "of": {"temperature_K": 600}, "method": {"name": "the phonons' Boltzmann equation with three-phonon, four-phonon and isotope scattering but none by electrons or spins, and wave-like tunnelling between branches, on forces from r²SCAN+rVV10", "program": "The DFT code, phono3py 4.13 and FourPhonon 1.3, with our own scripts for the force constants", "known_error": "In our test of r²SCAN+rVV10 near 300 K on 14 crystals of layers or chains, and none of molecules, it was typically a factor of 1.4 from the measured value, and mostly too high. None of those was a metal or a magnet, or held hydrogen."}, "notes": ["The crystal is taken as perfectly ordered, and any mixing of its elements on one kind of site, as in a solid solution, would usually lower the conductivity, and greatly if their masses differ widely.", "The conductivity is a mean over directions, for the perfect lattice as it is at 0 K, whether or not that survives to this temperature.", "The force constants were fitted to the forces in 70 randomly displaced supercells, without the long-range forces of Born charges, which need a gap.", "Across weak bonds the value is the least sure: in three layered crystals, other random supercells moved it by 11 to 24%, and the ratio of the best direction to the worst by up to 37%.", "The forces are those of the antiferromagnetic state that was calculated, at 0 K. Heat that the spins carry is left out, and so is their scattering of phonons. That scattering would lower the lattice's part, above all where the spins are disordered.", "The strongest bonds set the cubic forces' share, which says little of a loosely held atom.", "The carriers' medians are weighted by the heat that each mode carries, and that of the free path needn't be the product of the other two. These medians follow whichever modes still carry the heat, so more scattering can raise them.", "The carriers' speed along a direction is only its part that way, and the figures that name no direction are of the mean.", "Branches are counted from the lowest at each wavevector.", "The phonons' mesh has 750 wavevectors, and a listed mode's share of the heat is that of all its equivalent wavevectors together. The modes nearest Γ also stand for the longer waves that the mesh misses, so their shares, and those of the lowest frequencies, depend on the mesh.", "Tunnelling between branches is in the conductivity, and is left out of the shares of the heat and of the medians.", "The grains' walls are taken to scatter every phonon. The values by axis within one grain include tunnelling.", "An element's sites are numbered in the order in which the structure lists them.", "The heat capacity and the diffusivity too are the vibrations' alone.", "The supercells' electrons are smeared by 0.2 eV, which weakens any anomaly that comes from the Fermi surface.", "Wavevectors q are in the reciprocal axes of the conventional cell.", "The values leave out spin–orbit coupling.", "The remaining notes are on the crystal's structure and ground state.", "r²SCAN+rVV10 can choose the wrong magnetic order, or give one to a crystal that really has none."], "caution": "The crystal's structure or ground state is in some doubt; see the notes after the results.", "structure": {"cell": {"a": 12.991, "b": 3.32, "c": 11.542, "beta": 98.62}, "sites": [["V", "2a", 0, 0, 0], ["V", "2a", 0.0006, 0, 0.5057], ["V", "2a", 0.5, 0, 0.2512], ["W", "2a", 0.5004, 0, 0.7443], ["Se", "2a", 0.1225, 0, 0.3556], ["Se", "2a", 0.1263, 0, 0.8549], ["Se", "2a", 0.3736, 0, 0.5577], ["Se", "2a", 0.3769, 0, 0.0639], ["Se", "2a", 0.6234, 0, 0.1054], ["Se", "2a", 0.6279, 0, 0.601], ["Se", "2a", 0.8743, 0, 0.8119], ["Se", "2a", 0.878, 0, 0.3147]], "relaxed_in": "r²SCAN+rVV10", "starting_structure": "a guess, made by putting other elements into another crystal's structure, and relaxing or resizing it with learned potentials"}, "values": {"conductivity_W_per_m_K": 8.1, "conductivity_by_axis_W_per_m_K": {"a": 1.1, "b": 15, "c": 8.4}, "principal_conductivities_W_per_m_K": [0.89, 8.4, 15], "isotopically_pure_conductivity_W_per_m_K": 8.2, "conductivity_in_100_nm_grains_W_per_m_K": 5.3, "conductivity_by_axis_within_one_100_nm_grain_W_per_m_K": {"a": 0.61, "b": 10, "c": 5.1}, "frequency_below_which_heat_is_carried_in_100_nm_grains_cm-1": {"50%": 66, "90%": 116}, "percent_of_heat_by_the_lowest_three_branches_in_100_nm_grains": 56, "lattice_thermal_diffusivity_mm2_per_s": 4.1, "isochoric_heat_capacity_MJ_per_m3_K": 1.98, "heat_carriers": {"median_free_path_nm": 40, "median_speed_km_per_s": 2.4, "median_lifetime_ps": 15, "percent_of_heat_capacity_that_carries_half_the_heat": 2.5}, "heat_carriers_along_the_best_direction": {"median_speed_km_per_s": 2.2, "median_lifetime_ps": 13, "percent_of_heat_capacity_that_carries_half_the_heat": 2.2}, "heat_carriers_along_the_worst_direction": {"median_speed_km_per_s": 1.3, "median_lifetime_ps": 37, "percent_of_heat_capacity_that_carries_half_the_heat": 0.14}, "frequency_below_which_heat_is_carried_cm-1": {"50%": 58, "90%": 106}, "percent_of_heat_by_frequency_cm-1": {"0 to 40": 29, "40 to 60": 23, "60 to 80": 19, "80 to 100": 17, "100 to 120": 6, "120 to 140": 3, "over 140": 4}, "percent_of_heat_by_branch": {"1": 16, "2": 21, "3": 27, "4": 10, "5": 10, "6": 6, "7 to 36": 11}, "modes_that_carry_the_most_heat": [{"branch": 3, "at": "q = (1/5, 1/15, 0)", "equivalent_wavevectors": 4, "frequency_cm-1": 33, "speed_km_per_s": 4.5, "lifetime_ps": 42, "percent_of_heat": 1.8}, {"branch": 3, "at": "q = (0, 0, 1/5)", "equivalent_wavevectors": 2, "frequency_cm-1": 28, "speed_km_per_s": 4.7, "lifetime_ps": 66, "percent_of_heat": 1.6}, {"branch": 3, "at": "q = (1/5, 0, −1/5)", "equivalent_wavevectors": 2, "frequency_cm-1": 28, "speed_km_per_s": 4.5, "lifetime_ps": 70, "percent_of_heat": 1.5}, {"branch": 3, "at": "q = (0, 1/15, 1/5)", "equivalent_wavevectors": 4, "frequency_cm-1": 42, "speed_km_per_s": 4.4, "lifetime_ps": 35, "percent_of_heat": 1.4}, {"branch": 3, "at": "q = (0, 1/15, 0)", "equivalent_wavevectors": 2, "frequency_cm-1": 32, "speed_km_per_s": 4.7, "lifetime_ps": 42, "percent_of_heat": 1.2}, {"branch": 3, "at": "q = (1/5, 1/15, −1/5)", "equivalent_wavevectors": 4, "frequency_cm-1": 43, "speed_km_per_s": 4.4, "lifetime_ps": 29, "percent_of_heat": 1.0}, {"branch": 3, "at": "q = (1/5, 1/15, 1/5)", "equivalent_wavevectors": 4, "frequency_cm-1": 42, "speed_km_per_s": 4.3, "lifetime_ps": 32, "percent_of_heat": 1.0}, {"branch": 2, "at": "q = (1/5, 1/15, 0)", "equivalent_wavevectors": 4, "frequency_cm-1": 21, "speed_km_per_s": 2.8, "lifetime_ps": 60, "percent_of_heat": 1.0}], "heat_capacity_weighted_anharmonic_linewidth_percent_of_frequency": 1.5, "cubic_forces_at_classical_thermal_displacements_percent_of_harmonic": 20, "four_phonon_percent_of_heat_carrying_phonons_scattering": 6, "tunnelling_percent_of_conductivity": 1}, "ground_state": {"method": "r²SCAN+rVV10", "program": "dft", "energy_above_hull_meV_per_atom": 21, "magnetic_order": "antiferromagnetic"}, "notes_on_the_results": {"notes": ["The direction of the lowest principal value lies along the normal to b and c.", "In r²SCAN+rVV10 the crystal has no gap, or one of under 0.1 eV. Heat that electrons carry, which is most of a good metal's, is left out, and so is their scattering of phonons. In our test, InAs, InSb and black phosphorus, whose calculated gaps are under 0.1 eV, came within 13% of their measured conductivities. Cu, TiC and θ-TaN came within 15% of the lattice's part in published calculations that have that scattering, but W was 4 times as high. Al was about 2 to 3.5 times as high as published even without it. TiN, HfN, TaC and NbC, which were checked for their high values, were 4 to 9 times as high as published lattice parts.", "The conductivity would be 8% higher without four-phonon scattering, and 9% lower in the relaxation-time approximation.", "Our own correction for the longest sound waves, which phono3py's mesh samples poorly, gives 7% of the conductivity.", "By the fitted force constants, the lowest optical mode at Γ is 58 cm⁻¹, moving the atoms mostly along a, with 62% of its kinetic energy on Se (15% on Se8 and 14% on Se1), 26% on W and 12% on V (12% on V3); and the lowest mode of the waves that double the cell, at the zone-boundary point q = (1, 0, 0), is 23 cm⁻¹, moving the atoms mostly along b, with 64% of its kinetic energy on Se, 20% on W and 16% on V. Under 40 cm⁻¹ the fit can be off by tens of cm⁻¹, and can hide a weak instability. A mode can be low because its atoms are heavy, so these shares needn't show which atom is held most loosely.", "A separate calculation of its harmonic spectrum, by frozen waves, found no imaginary mode at its own wavevectors.", "The remaining notes are on the crystal's structure and ground state.", "Calculated moments can open a gap as narrow as this crystal's in one that is really a metal, as r²SCAN's do in TaSe₂, though a real gap may also be wider."]}, "run_times": {"this_property": ["Drawing of randomly displaced supercells: 2 s on 4 vCPUs (AMD EPYC).", "r²SCAN+rVV10 single point, 74 runs (spin-polarised): from 69 s (96 atoms, 8 k-points) to 7.8 min (120 atoms, 18 k-points) on 16 vCPUs, summing to 3.7 h.", "phono3py and FourPhonon, phonon Boltzmann transport with three-phonon scattering and randomly sampled four-phonon processes, after a fit of force constants to given forces (12 atoms, 750 three-phonon q-points): 7.9 min on 16 vCPUs (AMD EPYC).", "Together these used 62 vCPU-hours."]}}